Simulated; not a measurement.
{"formula": "YMgCo", "space_group": "Cmcm", "property": "magnetic ordering temperature, exchange couplings and magnons", "method": {"name": "r²SCAN linear response, with a classical Monte Carlo", "program": "The DFT code and UppASD 6.0.2"}, "notes": ["The spins are turned slightly, with all the electrons free to relax, and the energy is mapped on E = −Σ J e·e over pairs of unit vectors, so a positive J favours parallel spins.", "The Curie–Weiss temperature is much rougher than an ordering temperature, and can have the wrong sign where couplings compete.", "A coupling's neighbours are the number of such pairs that an atom of its first site has, on average.", "The remaining notes are on the crystal's structure and ground state.", "r²SCAN puts the magnetic metals Cr, Fe and Co too low in energy beside many of their compounds, so one that has been made can seem unstable, most of all where that element is among its competing phases.", "r²SCAN can give a metal moments that are too large, or that the real one lacks, and can choose the wrong order."], "caution": "Some of these results are doubtful; see the notes after them.", "values": {"neel_temperature_K": 596, "mean_field_temperature_K": 1420, "curie_weiss_temperature_K": 1180, "model_keeps_the_order": true, "magnon_bandwidth_meV": 1560, "fastest_magnon_speed_km_per_s": 100, "mean_spins_with_what_they_induce_μB": {"Co": 0.85}, "chief_couplings": [{"pair": "Co–Co", "distance_Å": 2.23, "neighbours": 2, "spins": "parallel", "J_meV": 143.2}, {"pair": "Co–Co", "distance_Å": 3.81, "neighbours": 2, "spins": "parallel", "J_meV": 11.9}, {"pair": "Co–Co", "distance_Å": 3.95, "neighbours": 2, "spins": "opposed", "J_meV": -5.0}, {"pair": "Co–Co", "distance_Å": 4.53, "neighbours": 4, "spins": "opposed", "J_meV": -5.7}, {"pair": "Co–Co", "distance_Å": 5.83, "neighbours": 2, "spins": "parallel", "J_meV": 8.6}, {"pair": "Co–Co", "distance_Å": 8.99, "neighbours": 4, "spins": "half opposed", "J_meV": 3.5}]}, "structure": {"cell": {"a": 3.947, "b": 17.55, "c": 3.808}, "sites": [["Y", "4c", 0, 0.0888, 0.25], ["Mg", "4c", 0, 0.2969, 0.25], ["Co", "4c", 0, 0.4671, 0.25]], "relaxed_in": "r²SCAN", "starting_structure": "a calculated one from the Alexandria database"}, "ground_state": {"method": "r²SCAN", "program": "dft", "energy_above_hull_meV_per_atom": 14, "magnetic_order": "antiferromagnetic"}, "notes_on_the_results": {"notes": ["In this calculation it is a metal.", "All of one atom's couplings add up to: Co +369 meV. In such a sum each counts as positive where it favours this order. The model fades them out between 12 and 24 Å, and each sum is of the faded ones, though the chief couplings are given whole. In the model, parallel spins lie 31 meV per spin above this order, with the structure held.", "In the model this order is stable against every small turn, so no spiral, canting or other order lies lower.", "In one direction its order has next to no stiffness, since its layers or chains are hardly coupled or since couplings cancel, and a lone layer or chain of such spins never quite orders. So the Monte Carlo's figure is only an estimate: the temperature at which the order spreads across the finite sample that was simulated, or across one of its layers. Whether and where the real crystal orders would depend on its anisotropy and on quantum fluctuations, which are left out.", "The magnons are from linear spin-wave theory without anisotropy. The long waves' speed in the slowest direction couldn't be settled. The higher magnons would be broadened by the electrons' spin flips. The model holds these small moments at a fixed size, so its magnons may be far off.", "The response is on a k-mesh of 378 points, with a smearing of 0.1 eV.", "Moments this small change their size as they turn, which the model leaves out, so the temperatures may be wrong by a factor of two or more.", "A metal's distant couplings converge slowly. In our test on 142 metals of up to 16 atoms, by the force theorem, a k-mesh 1.5 times as fine, with the couplings faded out by 36 Å, changed the mean-field temperature by a median 1%. It changed those stiffnesses and magnon speeds that we would give as values by a median 3%, and one in ten by over 14%, and it reversed the order's stability against small turns in 9 of the metals."]}, "run_times": {"this_property": ["r²SCAN single point (12 atoms, 60 k-points, spin-polarised, light settings): 14 s on 4 vCPUs (AMD EPYC).", "r²SCAN single point with exchange couplings (12 atoms, 378 k-points, spin-polarised): 12 min on 16 vCPUs (Intel Xeon).", "UppASD, classical Heisenberg Monte Carlo temperature scan with the model's ground state and spin waves (4 spins and 1,760 couplings per cell, supercells of some thousands of spins): 12 min on 2 vCPUs (AMD EPYC).", "Together these used 3.6 vCPU-hours."]}}